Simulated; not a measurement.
{"formula": "ZnPdTeO6", "space_group": "P-31c", "property": "effective masses", "method": {"name": "r²SCAN without spin–orbit coupling or phonons, as the bare bands' conductivity masses, averaged over each edge's carriers at 300 K", "program": "The DFT code and BoltzTraP2 26.3.1"}, "notes": ["A carrier's mass is the harmonic mean over directions.", "The distance to the next band is the least at one k-point, among the states within 0.1 eV of the edge.", "Coordinates of k are in the reciprocal axes of the conventional cell.", "The remaining notes are on the crystal's structure and ground state.", "The gap of an oxide of Zn, Cd, In or tetravalent Sn in r²SCAN is often half the real one."], "caution": "Some of these results are doubtful; see the notes after them.", "values": {"electron_mass_mₑ": 1.4, "electron_masses_by_direction_mₑ": {"in the ab plane": 1.1, "along c": 2.1}, "electron_density_of_states_mass_mₑ": 4.4, "effective_density_of_conduction_states_at_300_K_per_cm3": 2.3e+20, "conduction_bottom_at": "near k = (0.22, 0.21, 0.43)", "distance_to_the_next_conduction_band_eV": 0.15, "hole_mass_mₑ": 3.4, "hole_masses_by_direction_mₑ": {"in the ab plane": 4.8, "along c": 2.1}, "hole_density_of_states_mass_mₑ": 12, "effective_density_of_valence_states_at_300_K_per_cm3": 1e+21, "valence_top_at": "near k = (0.54, −0.25, 0.4)", "distance_to_the_next_valence_band_eV": 0.0}, "structure": {"cell": {"a": 5.09, "c": 8.953}, "sites": [["Zn", "2b", 0, 0, 0], ["Pd", "2c", "1/3", "2/3", 0.25], ["Te", "2d", "2/3", "1/3", 0.25], ["O", "12i", 0.0083, 0.3547, 0.6316]], "relaxed_in": "r²SCAN", "starting_structure": "a calculated one from the Alexandria database"}, "ground_state": {"method": "r²SCAN", "program": "dft", "energy_above_hull_meV_per_atom": 0, "magnetic_order": "none"}, "notes_on_the_results": {"notes": ["The gap of these bands, 1.90 eV, is well under HSE06's with spin–orbit coupling, 3.25, so their edges may be other states than the real ones, or have other shapes."], "on_the_method": {"known_error": "We have no test on bands as narrow as its holes', whose masses depend strongly on the functional, and whose real carriers often hop as small polarons."}}, "run_times": {"this_property": ["r²SCAN single point with band energies, 2 runs (18 atoms, 48 k-points): 11 s (bands at 40 k-points) and 11 s (bands at 2 k-points) on 4 vCPUs (AMD EPYC).", "r²SCAN single point with band energies, 4 runs (18 atoms, 48 k-points): from 19 s (bands at 233 k-points) to 23 s (bands at 320 k-points) on 16 vCPUs (AMD EPYC), summing to 82 s.", "BoltzTraP2, band interpolation and Boltzmann transport (18 atoms, 8 bands, 487 irreducible k-points): 10 s on 4 vCPUs (AMD EPYC).", "Together these used 24 vCPU-minutes."]}}